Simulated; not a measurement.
{"formula": "Li3N", "space_group": "P6/mmm", "property": "Raman spectrum", "method": {"name": "harmonic modes at Γ, from force constants, Born charges and Raman tensors by perturbation theory in r²SCAN, with Placzek's formula for a powder's areas at 532 nm and 300 K, off resonance", "program": "The DFT code, with our own scripts for the modes, their symmetries and their areas", "known_error": "In our tests on 40 insulators, half of 110 measured Raman lines were met within 1.4%, and nine in ten within 7%; the line of largest area was the one that is measured strongest in 8 of 10 crystals (whose spectra we took from memory), and no efficiency was set against a measured one."}, "notes": ["The remaining notes are on the crystal's structure and ground state.", "The gap in r²SCAN is typically 20 to 30% too narrow, by our tests."], "caution": "Some of these results are doubtful; see the notes after them.", "values": {"lines_allowed_by_symmetry": 1, "strongest_line_cm-1": 630, "strongest_line_percent_of_area": 100, "strongest_line_efficiency_1e-9_per_cm_per_sr": 44, "total_efficiency_1e-9_per_cm_per_sr": 44, "lines": [{"frequency_cm-1": 630, "symmetry": "E2g", "area_percent_of_strongest": 100, "kinetic_energy_and_motion": "Li 100%"}], "optical_modes_by_where_symmetry_allows_them": {"Raman": "E2g", "infrared": "2A2u + 2E1u", "neither Raman nor infrared": "B1g"}, "mean_electronic_permittivity": 5.12}, "structure": {"cell": {"a": 3.61, "c": 3.856}, "sites": [["Li", "1a", 0, 0, 0], ["Li", "2d", "1/3", "2/3", 0.5], ["N", "1b", 0, 0, 0.5]], "relaxed_in": "r²SCAN", "starting_structure": "a measured one from the Crystallography Open Database"}, "ground_state": {"method": "r²SCAN", "program": "dft", "energy_above_hull_meV_per_atom": 0, "magnetic_order": "none"}, "notes_on_the_results": {"notes": ["This crystal's measured lines, matched by symmetry and order, are from Tapia-Ruiz et al. (PMC7479578).", "For the strongest line, the sites with at least 15% of the kinetic energy are: Li2 (100%) in the E2g line at 630 cm⁻¹. An element's sites are numbered in the structure's order.", "With a least direct gap of only 1.69 eV in r²SCAN, the Raman strengths are rough, and in our test a gap of 1.2 eV gave ZnO the wrong strongest line. They grow fast as a gap narrows, so any error in the gap shows in them, and a laser of 2.33 eV that is near the real gap, or above it, gives other strengths, by resonance.", "The lowest frequency is too near zero to tell whether the crystal would distort, since for such a vibration a real one under 48 cm⁻¹ can't be told from an imaginary one.", "An imaginary mode, B1g at 31i cm⁻¹, isn't Raman-active, and so isn't among the lines.", "Its harmonic spectrum, by frozen waves, has a mode of 31i cm⁻¹ at Γ, so the crystal may distort at 0 K, and all of this is for the undistorted structure."]}, "run_times": {"this_property": ["r²SCAN DFPT Γ-point phonons, permittivity and Born charges with their ground state (4 atoms, 448 k-points, further k-points of its own for the field's response): 12 s on 4 vCPUs (AMD EPYC).", "r²SCAN DFPT Raman tensors and χ⁽²⁾ with their ground state (4 atoms, 294 k-points, 1,584-point k-mesh for the density and further k-points of its own for the field's response): 23 s on 16 vCPUs (Intel Xeon).", "Together these used 6.9 vCPU-minutes."]}}